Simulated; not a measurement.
{"title": "On α-AlF₃(11-20), BCl₃ hands one Cl to one Al atom, and leaves with one of the surface's halogen atoms", "sort": "barrier of a ligand exchange", "process": "A model of a step in thermal atomic layer etching. Materials and reagents are varied systematically, so this pair needn't be a known or workable etch.", "equation": "F* + BCl₃ → Cl* + BFCl₂", "notation": "A star marks what is bound to the surface. Each gas is the one written molecule, though some would condense or form dimers, as those of Al and Ga do strongly.", "surface": "α-AlF₃(11-20). The reacting atom is one of the top Al atoms, chosen for its low coordination. It starts with 5 F as neighbours, of which 1 F is terminal. Only paths that hand the ligand to that atom were searched.", "series": [{"series": "On fluorides and fluorinated surfaces, BCl₃ hands one Cl to a metal atom, and leaves with one of the surface's halogen atoms", "what_changes": "the surface", "here": "α-AlF₃(11-20)"}, {"series": "On surfaces of AlF₃, BCl₃ hands one Cl to a metal atom, and leaves with one of the surface's halogen atoms", "what_changes": "the face or the site", "here": "α-AlF₃(11-20)"}, {"series": "On α-AlF₃(11-20), a reagent hands one Cl to one Al atom, and leaves with one of the surface's halogen atoms", "what_changes": "the reagent", "here": "BCl₃"}, {"series": "On α-AlF₃(11-20), MCl₃ hands one Cl to one Al atom, and leaves with one of the surface's halogen atoms", "what_changes": "the central atom M", "here": "B"}, {"series": "On α-AlF₃(11-20), BL₃ hands one L to one Al atom, and leaves with one of the surface's halogen atoms", "what_changes": "the ligand L", "here": "Cl"}], "method": {"slab": "The slab was cut from the crystal, at r²SCAN+rVV10's lattice, as a stoichiometric and nonpolar one whose ending the learned potential PET-MAD chose. Both its sides were relaxed in r²SCAN+rVV10 before its lowest atoms were held. For this record DFT relaxed all but the 20 held atoms of the slab's 128 (Al₃₂F₉₆), in a periodic cell of 11.85 by 12.49 Å at 69° (1.39 nm²) that is 25 Å high.", "dft": "Plane-wave PAW DFT, with a cutoff of 570 eV (around which the plane waves fade out), the Γ point alone, Gaussian smearing of 0.02 eV and a dipole correction. Each gas is one molecule in a box, at the same cutoff. Structures were converged on r²SCAN+rVV10's own forces, to 0.03 eV/Å unless a doubt says otherwise, by our optimiser, in which a learned potential only chooses the next point. Each energy is then a single point with a search for lower electronic states, magnetic ones included. The values in HSE06-D3(BJ), rev-vdW-DF2, RPBE and ωB97M-V are such single points on r²SCAN+rVV10's structures, and not those methods' own minima or saddles. RPBE has no dispersion term, so can put a state that dispersion binds, as it does a large adsorbed molecule, far too high.", "search": "Paths were searched with the potential PET-MAD (PET-MAD-S 1.6, learned from r²SCAN without spin), with D3(BJ) added. From 45 choices of reacting atoms it relaxed 213 poses with the bonds half made, tried to climb from 34 of them to saddles, and drove the bonds from 20 other starts, and found 28 paths, repeats included. The choices were of these sorts: B goes to a terminal F of the same Al atom; B goes to a terminal F that isn't bonded to that Al atom; B goes to a bridging F of the same Al atom; B goes to a bridging F that isn't bonded to that Al atom. 3 of the lowest paths were then tried in DFT. The record gives one that runs downhill from the gas if there is one, and otherwise the lowest, preferring those without side reactions. Each saddle has a negative curvature in DFT, and was followed down on both sides. A lower path, or another reaction altogether, may exist. Where a path's products lie above its saddle, it was ranked mostly by their energy in the potential. The chosen path began with the reagent's centre already on the anion, so DFT also sought the way there, by drawing that bond apart. The potential also searched for deeper bound states, from about 30 starts in which the ligand had already passed. By the potential, none was deep enough for its rise to the products to exceed the path's largest.", "zero_point_terms": "They are harmonic, from the vibrations of 10 atoms at and around the reacting bonds, with all the others held.", "warnings": "The optimiser's points go through the program's interface for dynamics, which can warn of a trajectory's energy whenever the search jumps to an unrelated structure. A real change of electronic state at a given structure shows against its single point, and is then listed as a doubt."}, "known_errors": ["This sort missed our check against the temperatures at which chlorosilanes begin to exchange Cl for F on fluoride powders, which tests only an order. Over 14 cases, the path's highest point over the free reagent in r²SCAN+rVV10 put 16 of 22 like pairs (73%) in the measured order, where the mark was 75% and chance gives 50%. No other reagent or sort of surface was tested. Si(CH₃)₄, which doesn't react, lay above SiCl₄ on 5 of the 5 fluorides that have both values, where the mark was 5 of 6. No single step's measured barrier was found.", "A search with twice the effort and another seed led DFT to a highest saddle or a product over 0.1 eV lower in 8 of 28 repeated cases (by up to 1.19 eV), and to another sort of outcome in 3. On bare oxides alone, it found a lower one in 4 of 7. A finer k-mesh changed 14 cases' energies by 0.003 eV on average (0.4% of their mean size), and by at most 0.01.", "Molecules and crystals passed our check of the changes between like cases, against measured or tabulated enthalpies, which include the vibrations that these energies lack. r²SCAN+rVV10's mean errors, with their shares of the enthalpies' mean size, were 0.17 eV (5%) for 19 sublimations of halides, 0.10 eV (9%) for 13 gaseous dimers and adducts, 0.31 eV (33%) for 9 gas reactions that each exchange two to four F for Cl (half of it from InF₃ alone) and 0.33 eV (35%) for 4 reactions that form gaseous acetylacetonates. In the first two groups its values mostly lie above the enthalpies. On r²SCAN+rVV10's structures the four shares were 4, 8, 50 and 52% in HSE06-D3(BJ); 11, 10, 39 and 46% in rev-vdW-DF2; 43, 42, 41 and 53% in RPBE; 4, 5, 35 and 24% in ωB97M-V.", "Energies are electronic ones, extrapolated to no smearing, with no zero-point, thermal or entropy terms and no spin–orbit coupling. They hold for this slab and coverage, and the slab's size wasn't varied for this case."], "reacting_bonds": {"site_and_mechanism": "B goes to a terminal F of the same Al atom", "bonds_to_form": ["Cl131–Al32", "B129–F117"], "bonds_to_break": ["B129–Cl131"], "bonds_free_to_break_or_stay": ["F117–Al32"]}, "outcome": "One saddle was found on the path. The step's largest rise is from the path's start to the products apart.", "values": [{"quantity": "barrier", "definition": "The energy of the saddle less that of the path's start.", "eV": {"r²SCAN+rVV10": 0.32, "HSE06-D3(BJ)": 0.34, "rev-vdW-DF2": 0.33, "RPBE": 0.32, "ωB97M-V": 0.33}, "agreement": "The slab's 4 methods with dispersion span 0.02 eV, or 6% of r²SCAN+rVV10's value.", "zero_point_term_to_add_eV": {"r²SCAN+rVV10": -0.02}}, {"quantity": "saddle's energy from the gas", "definition": "The energy of the saddle less that of the reactants apart. It's negative where the saddle lies below the gas's level.", "eV": {"HSE06-D3(BJ)": -0.86, "rev-vdW-DF2": -0.71, "RPBE": 0.25, "ωB97M-V": -0.96}, "zero_point_term_to_add_eV": {"r²SCAN+rVV10": 0.02}}, {"quantity": "reverse barrier", "definition": "The energy of the saddle less that of the path's end.", "eV": {"r²SCAN+rVV10": 0.08, "HSE06-D3(BJ)": 0.07, "rev-vdW-DF2": 0.04, "RPBE": 0.05, "ωB97M-V": 0.1}, "agreement": "The slab's 4 methods with dispersion span 0.06 eV.", "zero_point_term_to_add_eV": {"r²SCAN+rVV10": -0.01}}, {"quantity": "largest rise", "definition": "Each method's own largest rise from one state to a later one, between the reactants and the products, among the states that it calculated. In r²SCAN+rVV10 it's from the path's start to the products apart.", "eV": {"HSE06-D3(BJ)": 0.85, "rev-vdW-DF2": 0.76, "RPBE": 0.32, "ωB97M-V": 0.92}, "zero_point_term_to_add_eV": {"r²SCAN+rVV10": -0.03}}, {"quantity": "adsorption energy", "definition": "The energy of the path's start less that of the reactants apart. It's negative where the gas binds. That state is a chemically bound adduct, with B129–F117 formed. Only places near the reacting sites were searched.", "eV": {"r²SCAN+rVV10": -1.31, "HSE06-D3(BJ)": -1.2, "rev-vdW-DF2": -1.04, "RPBE": -0.06, "ωB97M-V": -1.29}, "agreement": "The slab's 4 methods with dispersion agree on the sign, and span 0.27 eV, or 21% of r²SCAN+rVV10's value. RPBE, without dispersion, has the same sign as r²SCAN+rVV10.", "zero_point_term_to_add_eV": {"r²SCAN+rVV10": 0.05}}, {"quantity": "reaction energy", "definition": "The energy of the products apart less that of the reactants apart. It's negative where the step releases energy. The surface after was relaxed from this path's end, and may not be in its lowest form.", "eV": {"r²SCAN+rVV10": -0.33, "HSE06-D3(BJ)": -0.36, "rev-vdW-DF2": -0.27, "RPBE": -0.16, "ωB97M-V": -0.37}, "agreement": "The slab's 4 methods with dispersion agree on the sign, and span 0.10 eV, or 30% of r²SCAN+rVV10's value. RPBE, without dispersion, has the same sign as r²SCAN+rVV10.", "zero_point_term_to_add_eV": {"r²SCAN+rVV10": 0.01}}, {"quantity": "reaction energy before anything leaves", "definition": "The energy of the path's end less that of the reactants apart.", "eV": {"r²SCAN+rVV10": -1.06, "HSE06-D3(BJ)": -0.93, "rev-vdW-DF2": -0.75, "RPBE": 0.2, "ωB97M-V": -1.06}, "agreement": "The slab's 4 methods with dispersion agree on the sign, and span 0.31 eV, or 29% of r²SCAN+rVV10's value. RPBE, without dispersion, has the opposite sign to r²SCAN+rVV10.", "zero_point_term_to_add_eV": {"r²SCAN+rVV10": 0.03}}, {"quantity": "desorption energy of what leaves", "definition": "The energy of the products apart less that of the path's end. It includes the surface's relaxation afterwards, and no barrier to it was searched for.", "eV": {"r²SCAN+rVV10": 0.73, "HSE06-D3(BJ)": 0.57, "rev-vdW-DF2": 0.47, "RPBE": -0.36, "ωB97M-V": 0.69}, "agreement": "The slab's 4 methods with dispersion agree on the sign, and span 0.26 eV, or 36% of r²SCAN+rVV10's value. RPBE, without dispersion, has the opposite sign to r²SCAN+rVV10.", "zero_point_term_to_add_eV": {"r²SCAN+rVV10": -0.02}}], "rate_constants": {"about": "log₁₀ of rates in s⁻¹ over one saddle at one site, by harmonic transition-state theory. Each takes its method's energies, and r²SCAN+rVV10's quantum vibrations of the atoms that the zero-point terms cover, with those under 50 cm⁻¹ raised to that. The spread is that of the methods with dispersion. It isn't the whole error, since tunnelling, other paths, anharmonic motion and the other atoms' entropy are left out. None is given where a barrier is too low for the theory, or from a molecule that the method binds by under 3kT. They haven't been checked against measurements, and aren't rates of growth or etching.", "tables": [{"of": "From the path's start over the saddle. The molecule can desorb instead, so this doesn't rank gases by how readily they react. The products lie above this saddle, so the whole step can be far slower.", "rates": [{"celsius": 150, "log10_per_second": {"r²SCAN+rVV10": 9.7, "HSE06-D3(BJ)": 9.5, "rev-vdW-DF2": 9.7, "RPBE": null, "ωB97M-V": 9.7}, "spread_in_decades": 0.2}, {"celsius": 250, "log10_per_second": {"r²SCAN+rVV10": 10.5, "HSE06-D3(BJ)": 10.3, "rev-vdW-DF2": 10.5, "RPBE": null, "ωB97M-V": 10.4}, "spread_in_decades": 0.2}, {"celsius": 350, "log10_per_second": {"r²SCAN+rVV10": 11.0, "HSE06-D3(BJ)": 10.9, "rev-vdW-DF2": 11.0, "RPBE": null, "ωB97M-V": 11.0}, "spread_in_decades": 0.1}]}, {"of": "Backwards from the path's end over the saddle. The molecule can desorb instead, so this doesn't rank gases by how readily they react.", "rates": [{"celsius": 150, "log10_per_second": {"r²SCAN+rVV10": 11.4, "HSE06-D3(BJ)": 11.5, "rev-vdW-DF2": 11.8, "RPBE": null, "ωB97M-V": 11.1}, "spread_in_decades": 0.7}, {"celsius": 250, "log10_per_second": {"r²SCAN+rVV10": 11.5, "HSE06-D3(BJ)": 11.6, "rev-vdW-DF2": 11.9, "RPBE": null, "ωB97M-V": 11.3}, "spread_in_decades": 0.6}, {"celsius": 350, "log10_per_second": {"r²SCAN+rVV10": 11.7, "HSE06-D3(BJ)": 11.7, "rev-vdW-DF2": 11.9, "RPBE": null, "ωB97M-V": 11.5}, "spread_in_decades": 0.4}]}]}, "notes": ["The potential also found a route to the products apart with no saddle, whose top it puts at -0.3 eV, so the gas may be able to leave without crossing this one.", "The bond B129–F117 is already made at the path's start, so the reagent is chemically bound there. Any barrier on the way into that adduct is unknown."], "states": {"about": "All of these are r²SCAN+rVV10's, unless a key names another method. An atom's number is its place in the cell, and a bonded neighbour is any atom within about 1.3 times the sum of the covalent radii, which at a saddle can be a mere contact. Energies count from the surface before the step, with any arriving gas far away. An imaginary wavenumber is from DFT's curvature along a direction that the optimiser's model gave, so its size is a lower limit. Stiff vibrations are the harmonic ones above 1300 cm⁻¹, of the atoms around the reacting bonds alone. A slab's gap and edges are those of the whole thin slab at its k-points, surface states and underside included, so they aren't the material's own. Where a molecule has no bound empty level, its LUMO is a state of its box. The dipole is the whole cell's, and is positive where its positive end is on top.", "in_order": [{"state": "the surface before the step", "is": "a minimum", "lengths_Å": {"F117–Al32": 1.64}, "bonded_neighbours_Å": {"Al32": "F117 1.64, F90 1.76, F87 1.79, F86 1.81, F102 1.83", "F117": "Al32 1.64"}, "bader_charges_e": {"Al32": 2.65, "F117": -0.86}, "gap_eV": {"r²SCAN+rVV10": 7.12, "HSE06-D3(BJ)": 8.54}, "band_edges_from_the_vacuum_eV": {"r²SCAN+rVV10": {"highest_filled": -10.54, "lowest_empty": -3.43}, "HSE06-D3(BJ)": {"highest_filled": -11.74, "lowest_empty": -3.2}}, "dipole_e_Å": 0.0}, {"state": "the arriving gas", "is": "a molecule of BCl₃", "lengths_Å": {"B129–Cl131": 1.74}, "bonded_neighbours_Å": {"B129": "Cl130 1.74, Cl131 1.74, Cl132 1.74", "Cl131": "B129 1.74"}, "bader_charges_e": {"B129": 2.12, "Cl131": -0.71}, "homo_lumo_gap_eV": {"r²SCAN+rVV10": 5.6, "HSE06-D3(BJ)": 6.52}}, {"state": "the path's start", "is": "a minimum", "energy_eV": -1.31, "lengths_Å": {"Cl131–Al32": 2.33, "B129–F117": 1.48, "B129–Cl131": 1.92, "F117–Al32": 1.89}, "bonded_neighbours_Å": {"Al32": "F87 1.78, F86 1.78, F90 1.78, F102 1.79, F117 1.89, Cl131 2.33", "F117": "B129 1.48, Al32 1.89", "B129": "F117 1.48, Cl130 1.75, Cl132 1.87, Cl131 1.92", "Cl131": "B129 1.92, Al32 2.33"}, "bader_charges_e": {"Al32": 2.64, "F117": -0.88, "B129": 2.17, "Cl131": -0.69, "sum over the atoms from the gas": 0.07}, "gap_eV": {"r²SCAN+rVV10": 6.17, "HSE06-D3(BJ)": 7.09}, "dipole_e_Å": 0.47, "other_bonds_since_the_reactants": "Al24–Cl132 formed"}, {"state": "the saddle", "is": "a saddle", "lengths_Å": {"Cl131–Al32": 2.16, "B129–F117": 1.35, "B129–Cl131": 2.48, "F117–Al32": 2.54}, "angles_deg": {"B129–Cl131–Al32": 87, "F117–Al32–Cl131": 74, "Cl131–B129–F117": 91, "Al32–F117–B129": 106}, "imaginary_wavenumber_per_cm": 131, "bonded_neighbours_Å": {"Al32": "F87 1.76, F86 1.79, F102 1.80, F90 1.80, Cl131 2.16", "F117": "B129 1.35", "B129": "F117 1.35, Cl130 1.72, Cl132 1.81", "Cl131": "Al32 2.16"}, "bader_charges_e": {"Al32": 2.62, "F117": -0.88, "B129": 2.23, "Cl131": -0.72}, "gap_eV": {"r²SCAN+rVV10": 6.07, "HSE06-D3(BJ)": 7.01}, "dipole_e_Å": 0.43, "other_bonds_since_the_reactants": "Al24–Cl132 formed"}, {"state": "the path's end", "is": "a minimum", "energy_eV": -1.06, "lengths_Å": {"Cl131–Al32": 2.1, "B129–F117": 1.33, "B129–Cl131": 3.15, "F117–Al32": 2.9}, "bonded_neighbours_Å": {"Al32": "F87 1.77, F90 1.81, F86 1.81, F102 1.82, Cl131 2.10", "F117": "B129 1.33", "B129": "F117 1.33, Cl130 1.71, Cl132 1.79", "Cl131": "Al32 2.10"}, "bader_charges_e": {"Al32": 2.61, "F117": -0.87, "B129": 2.28, "Cl131": -0.79}, "gap_eV": {"r²SCAN+rVV10": 5.58, "HSE06-D3(BJ)": 6.53}, "dipole_e_Å": 0.39, "other_bonds_since_the_reactants": "Al24–Cl132 formed"}, {"state": "the surface after the step", "is": "a minimum", "lengths_Å": {"Cl131–Al32": 2.1}, "bonded_neighbours_Å": {"Al32": "F90 1.76, F87 1.80, F86 1.81, F102 1.83, Cl131 2.10", "Cl131": "Al32 2.10"}, "bader_charges_e": {"Al32": 2.61, "Cl131": -0.8}, "gap_eV": {"r²SCAN+rVV10": 5.8, "HSE06-D3(BJ)": 6.73}, "band_edges_from_the_vacuum_eV": {"r²SCAN+rVV10": {"highest_filled": -9.16, "lowest_empty": -3.36}, "HSE06-D3(BJ)": {"highest_filled": -9.85, "lowest_empty": -3.12}}, "dipole_e_Å": 0.05}, {"state": "the leaving gas", "is": "a molecule of BCl₂F", "lengths_Å": {"B129–F117": 1.31}, "stiff_vibrations_per_cm": [1322], "bonded_neighbours_Å": {"F117": "B129 1.31", "B129": "F117 1.31, Cl132 1.74, Cl130 1.74"}, "bader_charges_e": {"F117": -0.84, "B129": 2.27}, "homo_lumo_gap_eV": {"r²SCAN+rVV10": 6.59, "HSE06-D3(BJ)": 7.53}}]}, "structures": {"about": "Positions in Å of the reacting groups and the atoms that hold them, with the vacuum along +z. The minima and saddles are r²SCAN+rVV10's. The slab is periodic in its plane, so two bonded atoms may be printed a cell apart.", "the path's start": "Al24 3.86 2.77 14.47; Al32 2.12 5.81 14.43; F86 1.29 7.32 14.88; F87 0.70 5.21 13.55; F90 2.77 6.67 13.01; F102 3.04 4.35 13.95; F117 3.65 6.27 15.46; B129 3.56 5.45 16.69; Cl130 3.95 6.37 18.13; Cl131 1.72 4.91 16.54; Cl132 4.67 3.96 16.44", "the saddle": "Al24 3.88 2.78 14.47; Al32 2.07 5.78 14.49; F86 1.29 7.35 14.83; F87 0.70 5.18 13.56; F90 2.83 6.64 13.11; F102 3.09 4.37 14.02; F117 4.40 6.21 15.42; B129 4.46 5.54 16.60; Cl130 4.75 6.39 18.07; Cl131 2.00 5.24 16.58; Cl132 4.93 3.80 16.50", "the path's end": "Al24 3.91 2.80 14.48; Al32 2.04 5.78 14.53; F86 1.25 7.38 14.82; F87 0.70 5.18 13.56; F90 2.84 6.64 13.16; F102 3.13 4.39 14.06; F117 4.76 6.19 15.46; B129 5.11 5.55 16.58; Cl130 5.31 6.38 18.06; Cl131 1.98 5.30 16.58; Cl132 5.13 3.76 16.53"}, "doubts": ["Some of these results are doubtful; see the notes after them."], "notes_on_the_results": {"doubts": ["The scan of the way into the adduct rose to about the highest given state's energy or above, and the way in from beyond its end wasn't calculated. So a higher saddle further out isn't ruled out."]}, "run_times": ["search for a molecule's low forms with the learned potential OrbMol-v2, 2 runs (4 atoms): 10 to 11 s each on 8 vCPUs (AMD EPYC).", "search for the step's paths with the learned potential PET-MAD and D3(BJ) (132 atoms): 4,030 s on 16 vCPUs (Intel Xeon).", "r²SCAN+rVV10 relaxation, with the learned potential PET-MAD choosing the steps, 7 runs (128 to 132 atoms): 41 to 188 s each on 16 vCPUs (AMD EPYC, Intel Xeon).", "r²SCAN+rVV10 single point, with a search for lower electronic states, 10 runs (128 to 132 atoms): 60 to 202 s each on 16 vCPUs (AMD EPYC, Intel Xeon).", "r²SCAN+rVV10 relaxation of a molecule in the DFT code, with the learned potential PET-MAD choosing the steps, 3 runs (4 atoms): 17 to 54 s each on 8 vCPUs (AMD EPYC, Intel Xeon).", "r²SCAN+rVV10 single point of a molecule in the DFT code, with a search for lower electronic states, 5 runs (4 atoms): 17 to 59 s each on 8 vCPUs (AMD EPYC, Intel Xeon).", "r²SCAN+rVV10 search for saddles and their ends in the DFT code, with the learned potential PET-MAD choosing the steps, 2 runs (132 atoms): 1,001 to 1,471 s each on 16 vCPUs (AMD EPYC, Intel Xeon).", "rev-vdW-DF2 single point of a molecule in the DFT code, with a search for lower electronic states, 4 runs (4 atoms): 12 to 49 s each on 8 vCPUs (AMD EPYC, Intel Xeon).", "RPBE single point of a molecule in the DFT code, with a search for lower electronic states, 4 runs (4 atoms): 7 to 34 s each on 8 vCPUs (AMD EPYC, Intel Xeon).", "HSE06-D3(BJ) single point of a molecule in the DFT code, with a search for lower electronic states, 4 runs (4 atoms): 13 to 65 s each on 8 vCPUs (AMD EPYC, Intel Xeon).", "ωB97M-V single point of a molecule in the DFT code, with a search for lower electronic states, 4 runs (4 atoms): 33 to 131 s each on 8 vCPUs (AMD EPYC, Intel Xeon).", "rev-vdW-DF2 single point, with a search for lower electronic states, 3 runs (128 atoms): 47 to 190 s each on 16 vCPUs (Intel Xeon, Intel Xeon 6975P-C).", "RPBE single point, with a search for lower electronic states, 3 runs (128 atoms): 28 to 78 s each on 16 vCPUs (AMD EPYC, Intel Xeon).", "HSE06-D3(BJ) single point, with a search for lower electronic states (128 atoms): 284 s on 16 vCPUs (Intel Xeon).", "ωB97M-V single point, with a search for lower electronic states (128 atoms): 587 s on 16 vCPUs (AMD EPYC).", "rev-vdW-DF2 single points on 4 structures in the DFT code, with a search for lower electronic states (132 atoms): 290 s on 16 vCPUs (Intel Xeon).", "RPBE single points on 4 structures in the DFT code, with a search for lower electronic states (132 atoms): 123 s on 16 vCPUs (AMD EPYC).", "HSE06-D3(BJ) single points on 4 structures in the DFT code, with a search for lower electronic states (132 atoms): 50 s on one H100.", "ωB97M-V single points on 4 structures in the DFT code, with a search for lower electronic states (132 atoms): 120 s on one H100.", "r²SCAN+rVV10 force constants by finite differences in the DFT code, 5 runs (128 to 132 atoms): 312 to 972 s each on 16 vCPUs (AMD EPYC, Intel Xeon).", "r²SCAN+rVV10 force constants by finite differences in the DFT code, 2 runs (4 atoms): 57 to 222 s each on 8 vCPUs (AMD EPYC, Intel Xeon).", "search for bound states with the learned potential PET-MAD and D3(BJ) (132 atoms): 308 s on 16 vCPUs (AMD EPYC).", "HSE06-D3(BJ) single point, with a search for lower electronic states, 2 runs (128 atoms): 11 to 12 s each on one H200.", "ωB97M-V single point, with a search for lower electronic states, 2 runs (128 atoms): 24 to 25 s each on one H200.", "search for low forms with the learned potential PET-MAD and D3(BJ) (128 atoms): 925 s on 16 vCPUs (AMD EPYC).", "r²SCAN+rVV10 relaxation of a molecule in the DFT code, with the learned potential OrbMol-v2 choosing the steps, 2 runs (4 atoms): 14 to 22 s each on 16 vCPUs (AMD EPYC)."]}